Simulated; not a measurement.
{"film": "amorphous In–Ga–Zn oxide (In:Ga:Zn = 1:1:2)", "defect": "two H in an oxygen vacancy", "method": "Plane-wave PAW DFT in VASP 6.6.1, with the potentials In_d, Ga_d_GW, Zn, O and H, at 450 eV, in a periodic amorphous cell of about 72 metal atoms, made self-consistent at the one k-point (¼, ¼, ¼). Each run begins with a rough one in PBEsol, which in a charged cell gives a BRMIX warning, as it starts from neutral atoms. Every run is a single point at a structure that r²SCAN relaxed in our DFT code, in a cell that a learned potential had quenched. A defect's structure is a minimum from a search about one site. It needn't be the lowest there, nor its charge the stable one. The cell has one defect for about 100 O, and a uniform background cancels any charge. Its O are matched to the perfect film's by the least movement, which also names any vacant site, and a distance from the defect is from the nearest of that site and its H. r²SCAN and LAK are meta-GGAs, and HSE06 is a screened hybrid. A shift is a core electron's binding energy, as XPS sees it, less its element's mean in the perfect cell. An initial-state shift has no hole, and is that of the depth of r²SCAN's 1s level, for the metals too. A shift with the hole comes from the cost in total energy of taking an electron from one atom's O 1s, In 3d, Ga 2p or Zn 2p shell and out of the cell, while the valence electrons relax, without spin, and the atoms and the other core electrons are held. That cost less the 1s level's depth is set against its mean over eight O, or two atoms of that metal, drawn at random from the perfect cell, and the difference is added to the initial-state shift. A defect's cell is aligned with the perfect one on the levels of the half of the atoms that lie furthest from the defect. The atoms described are any hydroxyl's O, the nearest metal to any H on metal and, where electrons are trapped, the nearby metal or pair of metals whose spheres gain most s electrons in r²SCAN. Beside an H, those must also match the metals that hold the electrons in our DFT code. If that leaves no O or no metal, the most changed one is added, which is that within 4 Å whose 1s level the defect moves most, up or down. In, Ga and Zn count as bonded to O within 2.65, 2.35 and 2.5 Å, and to H within 2.45, 2.2 and 2.25, and H to O within 1.3.", "film's_making": "The film is modelled by 8 cubic, periodic and stoichiometric cells of 162 atoms, with no surface and no hydrogen of their own. A learned potential cooled each from a melt, at 30 K/ps from 1,900 to 700 K, at no pressure. Most compositions were cooled more slowly, but those like this one then tend to crystallise. r²SCAN relaxed the cells to zero pressure, though a cube keeps a shear stress of about 1 GPa, and aged them: it put a vacancy (neutral, and +2) or a proton at each O, or a hydride beside each metal atom, relaxed, undid that and relaxed again, and kept any form that was over 0.04 eV lower with no O–O or metal–metal bond. A wider search can still find lower ones. A sputtered or ALD film isn't made so, and its structure may differ.", "known_errors": "An initial-state shift can have the wrong sign beside a defect: in our first 450 or so defects, r²SCAN's hole added 0.4 to 1.0 eV at a hydroxyl, and took 0.3 to 1.0 eV from a metal with trapped electrons, 0.2 ± 0.1 from a hydride's metal and 0.1 ± 0.2 from an O beside a vacancy. Beside a charged defect that was alone, with no free carriers, the shifts would be roughly 0.2 eV higher for each positive charge and lower for each negative one, which can be 100% of them, and that isn't added. The few drawn atoms leave the zero of the shifts with a hole unsure by about 0.04 eV, or 8% of a shift of 0.5 eV. In five defects' cells, a cutoff of 600 eV or four k-points moved r²SCAN's shifts by at most 0.01 eV, or 2% of their mean size. Between gases, such shifts were within about 5% of those of PySCF with all electrons, though each metal had only two or three gases. No larger cell was tried, and no second code has repeated a film.", "lab_check": "Against hydroxyls' measured O 1s shifts in eight crystalline hydroxides and oxyhydroxides, r²SCAN's were 14% (0.16 eV) off on average, mostly too small, which passes our bar of 25%. LAK's and HSE06's were 12% off. In amorphous InGaZnO₄, ZnGa₂O₄ and ZnAl₂O₄, seven separations of O 1s from a metal's line, less the same in that metal's own oxide, were 92% (0.23 eV) off in r²SCAN, which misses that bar, though the sources themselves scatter by 0.1 to 0.3 eV. The shifts of metal–metal bonds in GaSe and InSe had the right sign and were 33% too small, but are too few for a test. No shift at a vacancy or a hydride was checked.", "series": "XPS shifts: pairs of H in oxygen vacancies in amorphous In–Ga–Zn oxide (In:Ga:Zn = 1:1:2)", "cell": {"name": "cell 3, site 109", "atoms_with_no_defect": "In18 Ga18 Zn36 O90", "side_Å": 12.61, "film's_density_g/cm³": 5.67}, "charge": "+2", "hydrogen_is": "one H on metal and a hydroxyl", "metals_about_the_vacant_site_in_the_perfect_film": "In2Zn2", "atoms_within_4_Å_of_the_defect_or_described_below,_by_their_numbers_in_this_cell,_xyz_in_Å": "the vacant site: 0.06 0.14 -0.30; H 161: 0.00 0.00 0.00; H 162: 0.06 -3.13 1.24; O 74: 0.18 -2.88 0.30; Zn 50: 1.22 -1.24 -0.12; O 111: -0.40 -4.56 2.35; In 7: -0.19 1.19 1.48; Ga 25: -1.45 -3.41 -0.47; In 16: -1.73 -0.18 -1.94; Zn 46: 1.26 -3.89 3.27; Zn 68: -0.54 -5.70 0.82; O 80: -2.61 -3.13 0.92; O 110: 1.13 -1.98 3.45; O 158: 1.66 -1.41 -1.97; O 135: -1.50 1.92 -1.80; O 157: 1.40 2.46 0.73; Zn 67: 2.38 -4.71 0.49; Zn 63: 2.38 1.99 -0.90; O 143: -1.56 0.07 2.61; O 147: -3.05 -0.15 -0.07; O 116: 2.74 -1.12 0.97; Ga 31: -1.91 -4.37 3.42; O 154: -2.01 -2.47 3.61; Zn 65: -2.58 -1.34 1.69; O 124: 1.57 1.81 -2.63; O 77: -1.46 -5.19 -0.90; Zn 60: -0.56 -1.26 3.98; O 153: -1.79 2.64 1.08; O 156: 2.87 -4.66 2.32; O 127: -1.67 -2.29 -1.93; Ga 22: 0.01 2.74 -2.56; O 137: 1.23 -6.06 -0.17; Zn 61: 1.71 -0.09 -3.38; O 128: 1.14 1.13 3.14; O 125: -0.47 -0.04 -3.80; O 141: 3.19 -3.53 -0.68; O 160: 3.82 0.84 -0.79; Zn 42: -3.47 1.60 0.67; In 14: 2.70 -0.69 2.98", "atoms": [{"line": "O 1s of atom 74", "is": "a hydroxyl's O", "neighbours_(and_how_many_O_each_metal_has)": "Ga at 1.88 Å (4 O), Zn at 1.99 Å (3 O); H at 0.983 Å", "from_the_defect_Å": 0.98, "in_the_perfect_film": "Ga at 1.82 Å (4 O), Zn at 1.89 Å (4 O), Zn at 2.03 Å (4 O)", "moved_from_there_Å": 0.43, "initial-state_shift_in_r²SCAN_eV": 0.7, "of_which_the_change_from_the_perfect_film_eV": 1.36, "shift_with_the_hole_eV": {"r²SCAN": 1.45, "LAK": 1.6, "HSE06": 1.48}}, {"line": "Zn 2p of atom 50", "is": "the nearest metal to an H on metal", "neighbours": "O at 1.87, 1.91 and 1.99 Å; H at 1.74 Å; nearest metal Ga at 2.98 Å", "from_the_defect_Å": 1.74, "in_the_perfect_film": "O at 1.89, 1.92, 1.98 and 2.00 Å; nearest metal Zn at 2.84 Å", "moved_from_there_Å": 0.23, "initial-state_shift_in_r²SCAN_eV": 0.44, "of_which_the_change_from_the_perfect_film_eV": 1.04, "shift_with_the_hole_eV": {"r²SCAN": 0.01, "LAK": -0.04, "HSE06": 0.02}}], "other_atoms_within_4_Å": {"columns": "the atom (and its neighbours), its distance from the defect in Å, its initial-state shift in r²SCAN, and the change in that from the perfect film, in eV", "rows": ["O 111 (GaZn2) 1.86 -0.35 0.33", "In 7 (4 O and 1 H, was 5 O) 1.90 0.75 0.41", "Ga 25 (4 O) 2.30 -0.09 0.37", "In 16 (5 O, was 6 O) 2.45 0.79 0.39", "Zn 46 (4 O) 2.47 -0.41 0.13", "Zn 68 (4 O) 2.68 0.06 0.22", "O 80 (Ga2Zn) 2.69 -0.21 0.03", "O 110 (InZn2) 2.71 -0.69 -0.02", "O 158 (GaZn2) 2.78 -0.32 0.26", "O 135 (InGaZn) 2.80 0.66 0.30", "O 157 (In3Zn) 2.87 0.57 0.31", "Zn 67 (3 O, was 4 O) 2.91 0.21 0.81", "Zn 63 (4 O) 3.03 0.26 0.22", "O 143 (InZn3) 3.04 0.36 -0.06", "O 147 (In2Zn2) 3.05 0.18 0.11", "O 116 (In2Zn) 3.12 -0.66 -0.04", "Ga 31 (5 O) 3.19 -0.28 0.08", "O 154 (InGaZn2) 3.22 -0.52 0.05", "Zn 65 (5 O) 3.22 0.17 -0.01", "O 124 (GaZn2) 3.25 0.30 0.32", "O 77 (GaZn2) 3.34 -0.09 0.20", "Zn 60 (4 O) 3.37 -0.33 0.01", "O 153 (In2GaZn) 3.37 0.95 0.11", "O 156 (Zn4) 3.38 0.00 0.18", "O 127 (In2Ga) 3.40 0.45 0.27", "Ga 22 (4 O) 3.45 0.28 0.16", "O 137 (InZn3) 3.46 0.18 0.45", "Zn 61 (5 O) 3.51 -0.19 0.07", "O 128 (In4) 3.52 0.18 0.05", "O 125 (InGaZn2) 3.54 0.37 0.14", "O 141 (InGaZn) 3.69 -0.48 0.29", "O 160 (GaZn2) 3.86 -0.29 0.12", "Zn 42 (4 O) 3.88 0.40 0.04", "In 14 (6 O) 3.99 -0.71 -0.07"]}, "initial-state_shifts_in_r²SCAN_of_the_cell's_88_O_other_than_a_hydroxyl's": {"mean_change_from_the_perfect_film_of_the_20_within_4_Å_eV": 0.17, "greatest_eV": {"here": 0.95, "at_the_same_sites_in_the_perfect_film": 0.83}, "number_over_+0.8_eV": {"here": 2, "at_the_same_sites_in_the_perfect_film": 1}}, "rough_addition_to_the_shifts_beside_the_defect_if_it_were_alone,_with_no_background_or_free_carriers,_as_a_point_charge_in_the_film's_calculated_static_permittivity_eV": 0.47, "mean_seconds_for_one_hole_on_16_vCPUs,_with_the_last_two_starting_from_r²SCAN's_orbitals": {"the start in PBEsol": 260, "r²SCAN": 460, "LAK": 565, "HSE06": 3036}, "run_times": ["r²SCAN ground state, with core levels and field gradients, in VASP, 2 runs (162 to 163 atoms): 491 to 740 s each on 16 vCPUs (AMD EPYC, Intel Xeon).", "single points with a core hole in r²SCAN, then LAK, then HSE06, in VASP, 2 runs (163 atoms): 4,249 to 4,395 s each on 16 vCPUs (AMD EPYC).", "LAK ground state, with core levels and field gradients, in VASP (163 atoms): 652 s on 16 vCPUs (Intel Xeon).", "HSE06 ground state, with core levels and field gradients, in VASP (163 atoms): 2,965 s on 16 vCPUs (AMD EPYC)."]}